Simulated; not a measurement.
{"formula": "Ac2ONI", "space_group": "I-4m2", "property": "electric field gradients and quadrupole couplings", "method": {"name": "r²SCAN+rVV10", "program": "dft", "known_error": "In our tests on 74 crystals, 83 quadrupole couplings of various elements lay typically 10% from the measured ones, and within 25% four times in five, though small ones can be far off."}, "notes": ["The gradients are for atoms at rest. Vzz is the tensor's principal value of largest size. A coupling is the size of eQVzz/h, for the isotope's tabulated quadrupole moment Q (Stone, IAEA, INDC(NDS)-0833, 2021).", "Spin–orbit coupling is left out, which can move the gradients at and beside I. In our tests it moved some heavy elements' by next to nothing, and Bi's in Bi₂Se₃ by over half.", "We haven't compared a gradient at Ac with measurement, so the known error doesn't cover it.", "The remaining notes are on the crystal's structure and ground state.", "The gap in r²SCAN+rVV10 is typically 20 to 30% too narrow, by our tests."], "structure": {"cell": {"a": 4.32, "c": 14.121}, "sites": [["Ac", "4e", 0, 0, 0.3325], ["O", "2c", 0, 0.5, 0.25], ["N", "2d", 0, 0.5, 0.75], ["I", "2a", 0, 0, 0]], "relaxed_in": "r²SCAN+rVV10", "starting_structure": "a calculated one from the Alexandria database"}, "values": {"sites": {"Ac": {"Vzz_1e21_V_per_m2": 39.3, "asymmetry": 0.4}, "O": {"Vzz_1e21_V_per_m2": 1.01, "asymmetry": 0.0, "isotope": "17O", "quadrupole_coupling_size_MHz": 0.625, "highest_NQR_line_MHz": 0.188}, "N": {"Vzz_1e21_V_per_m2": 0.45, "asymmetry": 0.0, "isotope": "14N", "quadrupole_coupling_size_MHz": 0.223, "highest_NQR_line_MHz": 0.167}, "I": {"Vzz_1e21_V_per_m2": -4.28, "asymmetry": 0.0, "Vzz_axis": "along c", "isotope": "127I", "quadrupole_coupling_size_MHz": 71.2, "highest_NQR_line_MHz": 21.4}}}, "ground_state": {"method": "r²SCAN+rVV10", "program": "dft", "energy_above_hull_meV_per_atom": 0, "magnetic_order": "none"}, "notes_on_the_results": {"notes": ["By Löwdin's projections, I's p orbital along the axis of Vzz holds 1.74 electrons, and the two across it 1.75 each on average. These counts move charge from anions to cations, so they compare only between sites with like neighbours, and to about 0.03 electron. In our tests an imbalance of under 0.2 electron followed the gradient poorly."]}, "run_times": {"this_property": ["r²SCAN+rVV10 single point with electric field gradients (5 atoms, 288 k-points): 15 s on 4 vCPUs (Intel Xeon).", "r²SCAN+rVV10 single point (5 atoms, 288 k-points): 27 s on 4 vCPUs (Intel Xeon).", "Together these used 2.8 vCPU-minutes."]}}